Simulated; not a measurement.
{"material": "amorphous SiO₂/largely crystalline HfO₂ with an oxide layer of 75% Lu and 25% Zr", "family": "dipole layers between amorphous silica and largely crystalline hafnia", "design": {"dopant": "Lu", "codopant": "Zr", "share": 25}, "added_cations_1e14_per_cm2": {"Lu": 5.44, "Zr": 1.81}, "method": "Learned potentials made this structure. NEP89 quenched the two films, and PET-MAD relaxed them, and then, with every mass set to 25 u, melted the middle of the stack at 5000 K, held it at 3200 K for 4.5 ps, cooled it to 1400 K in 9 ps and then to 100 K, and relaxed it. r²SCAN at 500 eV (PAW, Γ point, dipole correction) then relaxed it for up to 12 steps, towards 0.12 eV/Å. Atoms tagged 0 stayed where the potentials put them, and those tagged 2 moved as one body. The undoped stacks' and crystalline oxides' values were calculated beforehand in the DFT code, with the same PAW files. A threshold shift is the vacuum step of a blank, which is the same stack with a layer of HfO₂, less this stack's.", "check_against_measurements": "This method missed its check: for six elements, differences between mean shifts were 0.32 V off, where 0.25 was allowed and predicting no change gives 0.44. That supports a large change's direction, and not its size. The other quantities are unchecked. No measured shift was compared for Lu. No measured shift was compared for Zr.", "limits": "There is no silicon channel, gate metal or fixed charge, and the layer was put at the interface by hand. The potentials have no explicit long-range electrostatics. PET-MAD's energies favour large dipoles more than r²SCAN's do, so it probably exaggerates differences between layers. The slab's free faces can set its gap. The melt's height is fixed by an assumed volume for each oxide, which the added thickness mostly repeats.", "note": "This is one small glass. Its step scatters from glass to glass by 0.6 to 1.2 V, depending on the layer, so only the mean of many is a prediction. A state's shares are as the DFT code divides it among the atoms, and another division would give other shares.", "zero_of_the_shifts": "The blank only adds HfO₂ to HfO₂, which should shift nothing, yet its vacuum step lies 0.26 ± 0.05 V from that of the stack with no layer, for an unknown cause. So the zero of these shifts is unsure by about that much, and those from the blank were mostly more negative than the measured ones. This layer's mean shift is negative from the blank and positive from the stack with no layer, so the calculation doesn't show which way it moves a threshold.", "threshold_shift_of_all_cells_V": {"mean": -0.255, "standard_error": 0.071, "cells": 127, "mean_from_the_stack_with_no_layer": 0.009}, "r2SCAN": {"vacuum_step_hafnia_less_silica_eV": -0.691, "slab_gap_eV": 4.025, "highest_filled_state_shares": {"O": 0.88, "Si": 0.0, "Hf": 0.01, "Lu": 0.1, "Zr": 0.01}, "lowest_empty_state_shares": {"O": 0.4, "Si": 0.0, "Hf": 0.6, "Lu": 0.0, "Zr": 0.0}, "threshold_shift_V": -0.936, "largest_force_left_eV_per_angstrom": 0.108, "dopants": {"Lu": {"effective_coordination_number": 5.32, "oxygen_bond_angstrom": 2.213, "share_of_its_oxygens_on_Si": 0.42, "share_of_its_oxygens_on_Hf": 0.5}, "Zr": {"effective_coordination_number": 5.79, "oxygen_bond_angstrom": 2.129, "share_of_its_oxygens_on_Si": 0.29, "share_of_its_oxygens_on_Hf": 0.64}}, "Si_O_Si_bridges": 41, "oxygens_on_one_Si": 14, "O_O_bonds": 0}, "structure_from_the_learned_potentials": {"cell_angstrom": [10.5, 10.5, 29.0], "elements": "O O O Si O Si Si Si O O O O O O Si O Si Si O O O O O O Si O Si O O Si Si Si O Si O O O Si Si O O O O O O O O Si O O O Si O Si O O O O O O Si O Si O Si O Si O Si O Si O O O O O O O Hf O O O O O O Hf Hf Hf O Hf O Hf O O Hf O O O O O O O O O O Hf O O Hf O O O O Hf O Hf Hf O O O O Hf O Hf O O Hf O O O Hf Hf O O Hf Hf Hf Hf O Hf Hf O O Hf Lu O Lu O O Lu O O Zr Lu O O O O O Lu O O Zr O Lu", "tags": "101000111111111001111000110001010101111100111011101011100000001001110000112112112122122211111222121211211222112211112222212112211111212222212221111111111111111111111", "positions_angstrom": [[2.319, 9.002, 14.055], [4.009, 0.845, 5.683], [0.161, 0.215, 15.839], [4.506, 9.771, 5.798], [3.148, 3.468, 6.15], [2.521, 4.906, 6.747], [2.388, 6.777, 10.328], [9.099, 2.995, 9.192], [6.388, 10.172, 12.33], [5.745, 7.794, 11.404], [7.787, 7.098, 16.342], [7.528, 3.556, 14.606], [1.386, 5.445, 10.443], [7.597, 1.088, 14.201], [6.339, 4.355, 13.842], [4.399, 2.02, 8.043], [7.486, 9.611, 5.989], [3.947, 3.492, 8.907], [6.634, 5.9, 14.433], [4.884, 3.884, 14.239], [7.593, 0.378, 16.707], [7.993, 0.663, 5.848], [10.472, 0.589, 6.233], [8.596, 8.468, 5.575], [2.435, 9.041, 12.463], [3.927, 6.297, 10.293], [9.773, 7.464, 6.131], [3.448, 8.718, 5.087], [9.188, 4.302, 8.26], [5.397, 9.395, 11.35], [3.411, 1.947, 6.746], [7.689, 10.243, 13.333], [0.634, 7.739, 5.242], [6.416, 6.149, 16.083], [2.069, 1.305, 7.404], [8.986, 10.107, 12.318], [3.409, 1.216, 14.052], [4.176, 0.415, 15.184], [1.371, 3.743, 10.598], [7.792, 3.159, 10.136], [2.666, 6.396, 6.039], [0.243, 10.16, 8.628], [9.862, 8.458, 10.339], [2.582, 3.154, 9.704], [9.708, 5.135, 13.652], [9.349, 5.873, 6.058], [5.673, 9.803, 9.776], [10.114, 9.041, 11.868], [1.717, 7.812, 9.287], [8.902, 1.745, 8.126], [6.545, 4.137, 12.243], [9.834, 4.478, 6.772], [5.161, 3.608, 9.947], [6.563, 4.082, 10.649], [10.474, 3.059, 10.099], [1.863, 9.152, 6.927], [10.144, 7.732, 7.708], [6.03, 9.548, 5.216], [9.42, 3.087, 5.967], [0.948, 4.583, 6.921], [9.185, 1.55, 6.526], [3.348, 5.159, 8.104], [5.492, 6.764, 10.188], [7.209, 9.273, 7.552], [2.166, 7.961, 5.813], [6.628, 5.628, 10.198], [0.242, 8.541, 8.989], [6.21, 4.768, 16.879], [1.078, 0.036, 7.288], [4.611, 9.432, 7.396], [5.838, 8.989, 8.35], [5.655, 7.423, 8.739], [0.316, 2.576, 18.292], [2.591, 7.619, 16.891], [1.658, 4.232, 23.861], [8.27, 0.806, 19.593], [8.198, 3.91, 19.622], [4.097, 0.723, 23.911], [1.663, 2.629, 19.741], [5.716, 4.131, 20.238], [1.693, 2.486, 21.904], [8.3, 9.014, 18.227], [1.657, 0.732, 23.857], [6.91, 7.727, 23.862], [0.91, 0.727, 20.228], [5.534, 4.226, 22.388], [0.286, 4.229, 22.385], [8.203, 5.976, 23.485], [0.42, 4.261, 20.262], [7.041, 2.36, 19.821], [10.122, 7.72, 12.811], [1.769, 5.965, 19.858], [8.532, 6.139, 18.801], [4.1, 4.225, 23.912], [5.534, 0.725, 22.389], [9.347, 0.728, 23.913], [2.963, 7.542, 19.719], [1.695, 9.477, 21.903], [2.259, 7.467, 11.821], [9.35, 4.227, 23.911], [5.071, 6.129, 18.731], [0.721, 5.8, 18.173], [9.666, 2.48, 22.095], [8.679, 2.741, 16.93], [2.262, 5.747, 14.238], [8.201, 9.475, 23.487], [9.671, 9.48, 22.098], [4.418, 2.475, 22.098], [7.04, 9.597, 19.66], [3.232, 4.806, 16.97], [6.944, 5.978, 21.902], [9.669, 5.978, 22.092], [0.406, 7.702, 20.238], [6.973, 2.124, 15.952], [5.671, 9.439, 18.018], [9.647, 4.281, 18.271], [8.2, 2.477, 23.488], [4.419, 9.474, 22.095], [6.946, 9.472, 21.904], [6.909, 4.229, 23.858], [1.659, 7.726, 23.855], [1.461, 9.261, 15.91], [1.695, 5.974, 21.899], [1.631, 9.34, 19.762], [3.371, 9.828, 18.961], [4.42, 5.975, 22.095], [0.283, 0.731, 22.388], [5.653, 0.668, 20.124], [0.609, 9.374, 18.028], [5.932, 2.449, 18.128], [4.146, 7.882, 18.069], [4.494, 0.77, 18.089], [9.351, 7.725, 23.908], [3.229, 10.378, 16.444], [0.286, 7.726, 22.383], [5.538, 7.724, 22.388], [2.95, 5.974, 23.484], [2.949, 2.477, 23.486], [4.099, 7.724, 23.912], [6.848, 5.855, 19.773], [2.951, 9.474, 23.486], [6.943, 2.476, 21.905], [6.906, 0.726, 23.858], [4.516, 4.169, 18.281], [2.899, 3.28, 14.005], [1.323, 3.605, 15.36], [8.99, 6.948, 14.518], [5.371, 7.365, 16.379], [9.811, 5.091, 16.354], [9.628, 0.676, 17.644], [4.982, 1.534, 16.137], [7.84, 8.928, 14.339], [6.829, 9.07, 16.192], [9.78, 7.545, 17.858], [2.981, 4.39, 19.729], [5.34, 9.798, 15.003], [3.825, 9.57, 11.784], [1.096, 9.758, 11.847], [6.27, 7.779, 20.25], [9.747, 3.508, 15.025], [3.297, 2.233, 18.597], [0.162, 7.588, 15.788], [1.619, 5.613, 16.112], [1.622, 3.663, 12.188], [0.907, 5.85, 12.733]]}, "structure_after_r2SCAN": {"cell_angstrom": [10.5, 10.5, 29.0], "elements": "O O O Si O Si Si Si O O O O O O Si O Si Si O O O O O O Si O Si O O Si Si Si O Si O O O Si Si O O O O O O O O Si O O O Si O Si O O O O O O Si O Si O Si O Si O Si O Si O O O O O O O Hf O O O O O O Hf Hf Hf O Hf O Hf O O Hf O O O O O O O O O O Hf O O Hf O O O O Hf O Hf Hf O O O O Hf O Hf O O Hf O O O Hf Hf O O Hf Hf Hf Hf O Hf Hf O O Hf Lu O Lu O O Lu O O Zr Lu O O O O O Lu O O Zr O Lu", "tags": "101000111111111001111000110001010101111100111011101011100000001001110000112112112122122211111222121211211222112211112222212112211111212222212221111111111111111111111", "positions_angstrom": [[2.152, 8.654, 14.069], [4.009, 0.845, 5.683], [-0.265, -0.415, 15.76], [4.506, 9.771, 5.798], [3.148, 3.468, 6.15], [2.521, 4.906, 6.747], [2.329, 6.691, 10.333], [9.07, 2.986, 9.171], [6.24, 10.126, 12.37], [5.732, 7.75, 11.41], [7.481, 6.665, 16.193], [7.08, 3.184, 14.553], [1.354, 5.336, 10.373], [7.592, 0.823, 14.278], [5.977, 4.022, 13.734], [4.399, 2.02, 8.043], [7.486, 9.611, 5.989], [3.921, 3.498, 8.857], [6.26, 5.544, 14.347], [4.511, 3.527, 13.985], [7.112, -0.065, 16.65], [7.993, 0.663, 5.848], [10.472, 0.589, 6.233], [8.596, 8.468, 5.575], [2.316, 8.829, 12.493], [3.892, 6.3, 10.271], [9.773, 7.464, 6.131], [3.448, 8.718, 5.087], [9.188, 4.302, 8.26], [5.29, 9.323, 11.364], [3.411, 1.947, 6.746], [7.559, 10.015, 13.356], [0.634, 7.739, 5.242], [6.111, 5.691, 16.016], [2.069, 1.305, 7.404], [8.855, 9.887, 12.352], [3.026, 0.794, 13.922], [3.769, -0.014, 15.074], [1.343, 3.648, 10.512], [7.765, 3.155, 10.101], [2.666, 6.396, 6.039], [0.243, 10.16, 8.628], [9.761, 8.412, 10.289], [2.563, 3.095, 9.625], [9.448, 4.812, 13.495], [9.349, 5.873, 6.058], [5.6, 9.764, 9.794], [9.983, 8.842, 11.866], [1.67, 7.777, 9.326], [8.902, 1.745, 8.126], [6.388, 3.932, 12.176], [9.834, 4.478, 6.772], [5.136, 3.642, 9.86], [6.516, 4.048, 10.604], [10.448, 2.973, 10.034], [1.863, 9.152, 6.927], [10.144, 7.732, 7.708], [6.03, 9.548, 5.216], [9.42, 3.087, 5.967], [0.948, 4.583, 6.921], [9.185, 1.55, 6.526], [3.348, 5.159, 8.104], [5.465, 6.746, 10.182], [7.209, 9.273, 7.552], [2.166, 7.961, 5.813], [6.608, 5.614, 10.245], [0.218, 8.536, 9.002], [5.911, 4.291, 16.788], [1.078, 0.036, 7.288], [4.611, 9.432, 7.396], [5.838, 8.989, 8.35], [5.655, 7.423, 8.739], [-0.088, 2.007, 18.174], [2.241, 7.068, 16.832], [1.209, 3.636, 23.753], [7.84, 0.25, 19.502], [7.757, 3.352, 19.498], [3.648, 0.127, 23.803], [1.22, 2.043, 19.637], [5.279, 3.544, 20.145], [1.244, 1.89, 21.796], [7.894, 8.505, 18.104], [1.208, 0.136, 23.749], [6.461, 7.131, 23.754], [0.468, 0.136, 20.114], [5.086, 3.63, 22.28], [-0.162, 3.633, 22.277], [7.754, 5.38, 23.377], [-0.023, 3.684, 20.149], [6.607, 1.798, 19.731], [9.922, 7.465, 12.724], [1.329, 5.413, 19.765], [8.091, 5.594, 18.692], [3.651, 3.629, 23.804], [5.086, 0.129, 22.28], [8.899, 0.132, 23.805], [2.542, 6.975, 19.647], [1.246, 8.881, 21.795], [2.138, 7.262, 11.856], [8.902, 3.631, 23.803], [4.602, 5.526, 18.64], [0.311, 5.26, 18.07], [9.217, 1.884, 21.987], [8.301, 2.269, 16.85], [1.97, 5.316, 14.241], [7.752, 8.879, 23.379], [9.222, 8.884, 21.99], [3.969, 1.879, 21.99], [6.611, 9.041, 19.547], [2.815, 4.15, 16.805], [6.496, 5.382, 21.794], [9.22, 5.382, 21.984], [-0.02, 7.118, 20.142], [6.576, 1.746, 15.952], [5.27, 8.936, 17.915], [9.224, 3.727, 18.164], [7.751, 1.881, 23.38], [3.971, 8.878, 21.987], [6.497, 8.876, 21.796], [6.461, 3.633, 23.75], [1.21, 7.13, 23.747], [1.107, 8.724, 15.869], [1.247, 5.378, 21.791], [1.216, 8.754, 19.654], [2.955, 9.261, 18.836], [3.971, 5.379, 21.987], [-0.165, 0.135, 22.28], [5.235, 0.104, 20.027], [0.207, 8.774, 17.922], [5.516, 1.928, 18.023], [3.768, 7.336, 18.026], [4.075, 0.228, 17.96], [8.902, 7.129, 23.8], [2.834, 9.947, 16.35], [-0.162, 7.13, 22.275], [5.089, 7.128, 22.28], [2.502, 5.378, 23.376], [2.501, 1.881, 23.378], [3.651, 7.128, 23.804], [6.405, 5.263, 19.654], [2.502, 8.878, 23.378], [6.494, 1.88, 21.797], [6.458, 0.13, 23.75], [4.042, 3.592, 18.189], [2.542, 2.885, 13.947], [0.856, 3.122, 15.194], [8.645, 6.607, 14.317], [5.06, 6.885, 16.364], [9.399, 4.599, 16.259], [9.199, 0.118, 17.551], [4.56, 1.126, 16.008], [7.544, 8.62, 14.256], [6.43, 8.631, 16.083], [9.324, 6.969, 17.685], [2.524, 3.83, 19.596], [4.958, 9.38, 14.908], [3.696, 9.376, 11.778], [0.969, 9.547, 11.899], [5.82, 7.205, 20.102], [9.289, 3.083, 14.81], [2.89, 1.65, 18.561], [-0.166, 7.053, 15.633], [1.184, 5.063, 16.037], [1.51, 3.49, 12.093], [0.72, 5.606, 12.693]]}, "run_times": ["melt and quench of 2 cells with the learned potential PET-MAD, 64 runs (165 atoms): 2,137 to 4,841 s each on 4 vCPUs (AMD EPYC, Intel Xeon).", "r²SCAN relaxation, 127 runs (165 atoms): 140 to 736 s each on 16 vCPUs (AMD EPYC, Intel Xeon).", "HSE06 single point, 4 runs (165 atoms): 404 to 910 s each on 16 vCPUs (AMD EPYC, Intel Xeon)."]}